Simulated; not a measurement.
{"formula": "Zr2Al3", "space_group": "Fdd2", "property": "orbital make-up of the electronic states", "method": {"name": "r²SCAN, with Löwdin's projections of the states", "program": "our DFT code", "known_error": "In our tests on 61 crystals, our DFT code and VASP agreed within 0.05 eV on a centre and 1 point on a share nine times in ten, but another choice of orbitals often changes a share by 10 to 60% of itself, and typically moves a centre by 0.1 eV, or by 0.3 for an early metal's d and 0.7 for a metal's p."}, "notes": ["Our DFT code projects the states on free atoms' orbitals, made orthogonal by Löwdin's method, and our own script averages over energy, so counts and shares are approximate.", "A shell's centre is the mean energy of the middle 80% of its filled states, over all its element's atoms, and its marks are the means around their 10% and 90% points. Its count includes its share of the bonds, so a formally empty shell has one too.", "Energies are from the Fermi level, and states are counted down to −17 eV. A shell may have gaps between its marks, so its centre is a mean and needn't be a level. Weight in a distant band can pull a mark far out, and the centre too.", "Densities of states are of both spins, and are converged to about 5%, except beside narrow peaks and in dips. Those at the Fermi level are averaged over about 0.1 eV, so beside a steep edge they take in its tail.", "The rest of the states lies in shells that aren't named, such as most elements' outer s, or in no orbital, as between the atoms. Most metals' empty p shells aren't projected on, so their neighbours' counts and shares take in part of that weight."], "structure": {"cell": {"a": 9.589, "b": 13.944, "c": 5.569}, "sites": [["Zr", "16b", 0.0688, 0.1973, 0], ["Al", "8a", 0, 0, 0.1405], ["Al", "16b", 0.069, 0.1156, 0.5077]], "relaxed_in": "r²SCAN", "starting_structure": "a calculated one from the Materials Project"}, "values": {"filled_shells": {"Zr 4d": {"electrons_per_atom": 3.2, "centre_eV": -1.48, "lower_mark_eV": -4.4, "upper_mark_eV": -0.3}, "Al 3p": {"electrons_per_atom": 2.2, "centre_eV": -2.78, "lower_mark_eV": -6.5, "upper_mark_eV": -0.8}}, "states_at_the_fermi_level_per_eV_per_atom": 0.49, "mean_states_per_eV_per_atom_in_ranges_from_the_fermi_level": {"−1.5 to 0 eV": 0.81, "−0.3 to 0 eV": 0.7, "0 to 0.3 eV": 0.36, "0 to 1.5 eV": 0.39}, "shares_at_the_fermi_level_percent": {"Zr 4d": 75, "Al 3p": 19, "the rest": 6}, "states_at_the_fermi_level_per_eV_per_atom_of_its_element": {"Zr 4d": 0.91, "Al 3p": 0.16}}, "ground_state": {"method": "r²SCAN", "program": "our DFT code", "energy_above_hull_meV_per_atom": 8, "magnetic_order": "none"}, "notes_on_the_results": {"notes": ["Within 1.5 eV of the Fermi level the density of states, per eV and atom and averaged over about 0.1 eV, is highest (1.08) at −1.30 eV. It stays above half of that from −2.12 to −0.03 eV. Within 1.5 eV of the Fermi level it is lowest (0.20) at +0.70 eV."]}, "run_times": {"this_property": ["Our DFT code, r²SCAN single point with density of states (10 atoms, 8×8×8 k-mesh, 15×15×15 k-mesh for the density of states): 74 s on 16 vCPUs (AMD EPYC)."]}}